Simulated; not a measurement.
{"formula": "Mg2Fe3As", "space_group": "R-3m", "property": "orbital make-up of the electronic states", "method": {"name": "r²SCAN, with Löwdin's projections of the states", "program": "our DFT code", "known_error": "In our tests on 61 crystals, our DFT code and VASP agreed within 0.05 eV on a centre and 1 point on a share nine times in ten, but another choice of orbitals often changes a share by 10 to 60% of itself, and typically moves a centre by 0.1 eV, or by 0.3 for an early metal's d and 0.7 for a metal's p."}, "notes": ["Our DFT code projects the states on free atoms' orbitals, made orthogonal by Löwdin's method, and our own script averages over energy, so counts and shares are approximate.", "A shell's centre is the mean energy of the middle 80% of its filled states, over all its element's atoms, and its marks are the means around their 10% and 90% points. Its count includes its share of the bonds, so a formally empty shell has one too.", "Energies are from the Fermi level, and states are counted down to −12 eV, or −17 for As 4s and As 4p. A shell may have gaps between its marks, so its centre is a mean and needn't be a level. Weight in a distant band can pull a mark far out, and the centre too.", "Densities of states are of both spins, and are converged to about 5%, except beside narrow peaks and in dips. Those at the Fermi level are averaged over about 0.1 eV, so beside a steep edge they take in its tail.", "The rest of the states lies in shells that aren't named, such as most elements' outer s, or in no orbital, as between the atoms. Most metals' empty p shells aren't projected on, so their neighbours' counts and shares take in part of that weight.", "The remaining notes are on the crystal's structure and ground state.", "r²SCAN puts the magnetic metals Cr, Fe and Co too low in energy beside many of their compounds, so one that has been made can seem unstable, most of all where that element is among its competing phases.", "r²SCAN can give a metal moments that are too large, or that the real one lacks, and can choose the wrong order."], "structure": {"cell": {"a": 5.059, "c": 11.805}, "sites": [["Mg", "6c", 0, 0, 0.3771], ["Fe", "9d", 0.5, 0, 0.5], ["As", "3a", 0, 0, 0]], "relaxed_in": "r²SCAN", "starting_structure": "a calculated one from the Alexandria database"}, "values": {"filled_shells": {"Fe 3d": {"electrons_per_atom": 6.9, "centre_eV": -2.48, "lower_mark_eV": -4.3, "upper_mark_eV": -0.7}, "As 4s": {"electrons_per_atom": 1.7, "centre_eV": -12.5, "lower_mark_eV": -13.1, "upper_mark_eV": -7.0}, "As 4p": {"electrons_per_atom": 4.1, "centre_eV": -5.02, "lower_mark_eV": -6.9, "upper_mark_eV": -1.9}}, "states_at_the_fermi_level_per_eV_per_atom": 0.79, "mean_states_per_eV_per_atom_in_ranges_from_the_fermi_level": {"−1.5 to 0 eV": 0.77, "−0.3 to 0 eV": 0.71, "0 to 0.3 eV": 0.56, "0 to 1.5 eV": 0.56}, "shares_at_the_fermi_level_percent": {"Fe 3d": 65, "As 4p": 4, "As 4s": 1, "the rest": 30}, "states_at_the_fermi_level_per_eV_per_atom_of_its_element": {"Fe 3d": 1.02, "As 4s": 0.054, "As 4p": 0.18}}, "ground_state": {"method": "r²SCAN", "program": "our DFT code", "energy_above_hull_meV_per_atom": 272, "magnetic_order": "antiferromagnetic"}, "notes_on_the_results": {"notes": ["Within 1.5 eV of the Fermi level the density of states, per eV and atom and averaged over about 0.1 eV, is highest (1.06) at −1.25 eV. Within 1.5 eV of the Fermi level it is lowest (0.23) at +0.70 eV."]}, "run_times": {"this_property": ["Our DFT code, r²SCAN single point with density of states (12 atoms, 8×8×8 k-mesh, 15×15×15 k-mesh for the density of states, spin-polarised): 47 s on 16 vCPUs (Intel Xeon)."]}}